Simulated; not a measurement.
{"formula": "Y2Ag5Zn5", "space_group": "Pmmm", "property": "Bader charges", "method": {"name": "r²SCAN, with Bader's analysis of the density", "program": "our DFT code", "known_error": "In our tests on over 100 crystals, our DFT code's and VASP's mean charges of an element differed by 0.01 e in the median, and by about 0.3 e at most, in perchlorates, where our DFT code's match a calculation with all the electrons."}, "notes": ["Sites are numbered by element in the order of the structure's list, and are given only where an element's atoms differ by 0.05 e or more.", "A Bader charge is not an oxidation state: in a salt it's usually smaller, and in an alloy it also counts how the atoms share the space.", "Our own script averages the atoms' charges, and gives any maximum of the density on a bond between two like atoms of a non-metal or metalloid to those atoms.", "Electrons between the atoms, as in an electride, count as an atom's unless the density has a maximum there."], "values": {"mean_charges_e": {"Y": 1.72, "Ag": -0.61, "Zn": -0.08}, "charges_of_unlike_sites_e": {"Ag1": -0.51, "Ag2": -0.59, "Ag3": -0.67, "Zn1": -0.13, "Zn2": -0.07}, "mean_basin_volumes_Å3": {"Y": 17.1, "Ag": 20.3, "Zn": 16.8}}, "structure": {"cell": {"a": 4.479, "b": 5.247, "c": 9.335}, "sites": [["Y", "1a", 0, 0, 0], ["Y", "1g", 0, 0.5, 0.5], ["Ag", "1d", 0.5, 0, 0.5], ["Ag", "2q", 0, 0, 0.3235], ["Ag", "2r", 0, 0.5, 0.166], ["Zn", "1f", 0.5, 0.5, 0], ["Zn", "4v", 0.5, 0.2502, 0.2456]], "relaxed_in": "r²SCAN", "starting_structure": "a calculated one from the Alexandria database"}, "ground_state": {"method": "r²SCAN", "program": "our DFT code", "energy_above_hull_meV_per_atom": 27, "magnetic_order": "none"}, "run_times": {"this_property": ["Our DFT code, r²SCAN single point with Bader charges (12 atoms, 392 k-points): 44 s on 4 vCPUs (AMD EPYC)."]}}